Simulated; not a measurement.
{"formula": "LaAuO3", "space_group": "P2_1/m", "property": "relaxed structure and formation energy", "method": {"name": "r²SCAN", "program": "our DFT code", "known_error": "On oxides and halides in our tests, it missed measured formation enthalpies by 0.07 eV per atom and volumes by 1% on average. Its competing phases and elements may have used any of our builds. Put on one zero, their energies agreed within 0.13 meV per atom in nine of ten, but about one magnetic run in fifty ended in another state."}, "notes": ["The values with spin–orbit coupling rest on a further run, with no atom moved. All the others leave it out. In our tests on six compounds, our DFT code and VASP differed by 0.01 eV per atom on average in the coupling's effect on the formation energy.", "The hull is built from a list of measured and predicted phases of these elements, in the same method. Most of those were relaxed by a learned potential and then loosely by DFT, which in a few left the potential's cell as it was.", "In our tests the cohesive energies of 22 transition metals missed by 0.4 eV per atom on average, and a compound carries its elements' errors in proportion.", "A label such as O1 counts that element's sites, in the structure's order.", "The formation energy is relative to double hcp La, fcc Au and O₂ molecules.", "In our tests on compounds of Rh, Ir, Pd, Pt or Au with oxygen or a halogen, the gap in r²SCAN was typically 30 to 50% narrower than HSE06's, which may itself be too wide."], "caution": "Some of these results are doubtful; see the notes after them.", "values": {"formation_energy_eV_per_atom": -2.064, "energy_above_hull_meV_per_atom": 26, "cohesive_energy_eV_per_atom": 5.24, "band_gap_eV": 2.04, "gap_is_direct": false, "least_direct_gap_eV": 2.18, "density_g_per_cm3": 8.09, "volume_Å3_per_atom": 15.77, "magnetic_order": "none", "formation_energy_with_spin_orbit_eV_per_atom": -2.084, "band_gap_with_spin_orbit_eV": 2.05, "least_direct_gap_with_spin_orbit_eV": 2.19, "dimensions_of_bonding": 3, "is_polar": false, "nearest_neighbours_Å": {"Au–O": 2.0, "La–O": 2.41}, "neighbours": {"La": "7 O at 2.41 to 2.54 Å", "Au": "4 O (2 at 2.00 and 2 at 2.01 Å) [AuO₄ square]", "O1": "2 Au at 2.01 Å (110° apart) and 1 La at 2.53 Å", "O2": "1 Au at 2.00 Å and 3 La (1 at 2.41, 1 at 2.50 and 1 at 2.54 Å)"}, "shortest_distances_of_other_pairs_Å": {"Au–Au": 3.3, "La–Au": 3.47, "La–La": 3.97}, "lowest_mixture_of_other_formulas": [{"formula": "La4Au2O9", "space_group": "Pbcn", "share_of_atoms": 0.6, "formation_energy_eV_per_atom": -2.635, "structure_is_from": "the Materials Project"}, {"formula": "LaAu3O6", "space_group": "P-3m1", "share_of_atoms": 0.4, "formation_energy_eV_per_atom": -1.128, "structure_is_from": "our own calculations"}], "energy_above_that_mixture_meV_per_atom": -32}, "measured": ["Measured on LaAuO3 (Pbcm): volume 15.02 Å³/atom (diffraction)."], "structure": {"cell": {"a": 3.97, "b": 6.596, "c": 6.485, "beta": 111.81}, "sites": [["La", "2e", 0.2997, 0.25, 0.5899], ["Au", "2a", 0, 0, 0], ["O", "2e", 0.709, 0.25, -0.0037], ["O", "4f", 0.1437, 0.5271, 0.3287]], "relaxed_in": "r²SCAN", "before_relaxation": {"source": "a calculated one from the Alexandria database", "space_group": "P2_1/m", "cell": {"a": 3.867, "b": 7.108, "c": 6.102, "beta": 106.6}, "sites": [["La", "2e", 0.2541, 0.25, 0.5328], ["Au", "2a", 0, 0, 0], ["O", "2e", 0.8477, 0.25, 0.1104], ["O", "4f", 0.1867, 0.555, 0.3378]]}}, "notes_on_the_results": {"notes": ["DFT reaches this structure both by itself and after a learned potential has taken the relaxation's first steps. No distortion of lower symmetry was looked for, except any that an order of spins or orbitals brings, so the crystal may be unstable against one.", "The crystal's relaxation moved far from the starting structure.", "Through its 7 O, La shares edges with 6 La and 2 Au, and corners with 4 Au. Through its 4 O, Au shares edges with 2 La, and corners with 4 La and 2 Au (Au–O–Au 110°).", "The crystal lies 26 meV per atom above another structure of this formula, a measured one (COD 1510212) in space group Pbcm. That structure has a formation energy of −2.090 eV per atom and 15.1 Å³ per atom, and is listed with 20 atoms in its primitive cell. On its own mesh of k-points, that structure's gap is 2.3 eV in r²SCAN.", "No moments survive from a start with parallel spins.", "The band gap is indirect, from the zone-boundary point k = (0.5, 0, −0.5) to a point near k = (0.2, 0, 0.17). The least direct gap lies at a point near k = (0.19, 0, −0.16). Here k is in the reciprocal axes of the conventional cell."]}, "run_times": {"relaxation_and_ground_state": ["The learned potential PET-MAD, first guess at the structure, which DFT may not use (10 atoms): 12 s on 4 vCPUs (Intel Xeon).", "Our DFT code, r²SCAN single point, 4 runs (10 atoms): from 6 s (45 k-points) to 17 s (240 k-points) on 4 vCPUs (AMD EPYC), summing to 51 s.", "Our DFT code, r²SCAN relaxation, 3 runs (10 atoms): from 9 s (45 k-points, 2 steps) to 19 s (40 k-points, 11 steps) on 4 vCPUs (AMD EPYC), summing to 43 s.", "Our DFT code, r²SCAN single point with band energies, 3 runs (10 atoms, 60 k-points): from 9 s (bands at 30 k-points) to 17 s (bands at 127 k-points) on 4 vCPUs (AMD EPYC), summing to 38 s.", "Our DFT code, r²SCAN+SOC single point with band energies (10 atoms, 45 k-points, bands at 16 k-points): 12 s on 16 vCPUs (AMD EPYC).", "Together these used 13 vCPU-minutes."]}}